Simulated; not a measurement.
{"series": "Ions by the loss of I from MI(CO)4, in the gas", "what_changes": "the central atom, M", "about": "These values are gathered from the members' own records, and the series may have further members that aren't given here. A pair of members is compared in the methods that have both. The methods disagree on it if two put it in opposite orders, each by more than any stated margin, and it's otherwise too close to tell if one is within that margin. Signs are counted likewise. A percentage is null where the mean size is within the margin. Agreement between methods doesn't show that they're right.", "quantities": [{"quantity": "the threshold at 0 K of dissociative attachment, with the electron on what is lost, in eV", "methods_and_checks": ["A threshold is the least energy that an electron has to bring for the parts at rest, with no barrier or resonance calculated, and a negative one means that the step gives out energy. Single points in PySCF, in a triple-zeta basis with diffuse functions (quadruple zeta for CCSD(T)), on ωB97X-D3(BJ) structures, with a shared spin–orbit shift and, unless the value is vertical, zero-point energy. A member may never have been made. Each ion has the lowest form that any start reached. Other isomers weren't searched for, and may lie lower. Thresholds of attachment aren't checked against measurements."], "members": [{"member": "e⁻ + MnI(CO)4 → Mn(CO)4 + I⁻", "note": "The quartet of Mn(CO)4 lies too close to its doublet to be sure of its spin. In the reference determinant of B2GP-PLYP-D3(BJ), Mn(CO)4 is a mixture of spins (⟨S²⟩ is 1.08, against 0.75 for a pure doublet), which makes B2GP-PLYP-D3(BJ) less sure.", "ωB97M-V": -0.06, "PBE0-D3(BJ)": -0.25, "r²SCAN-D4": -0.22, "B2GP-PLYP-D3(BJ)": 0.11}, {"member": "e⁻ + FeI(CO)4 → Fe(CO)4 + I⁻", "note": "The methods disagree on the spin of Fe(CO)4: the singlet is lower in B2GP-PLYP-D3(BJ), by up to 1.11 eV. The relaxed Fe(CO)4 is taken as the triplet in every method. In the reference determinant of B2GP-PLYP-D3(BJ), Fe(CO)4 is a mixture of spins (⟨S²⟩ is 2.44, against 2.00 for a pure triplet), which makes B2GP-PLYP-D3(BJ) less sure.", "ωB97M-V": -0.75, "PBE0-D3(BJ)": -0.76, "r²SCAN-D4": -0.82, "B2GP-PLYP-D3(BJ)": -0.55}, {"member": "e⁻ + RuI(CO)4 → Ru(CO)4 + I⁻", "ωB97M-V": -0.98, "PBE0-D3(BJ)": -0.97, "r²SCAN-D4": -1.02, "B2GP-PLYP-D3(BJ)": -1.08}], "agreement": {"margin": 0.05, "all methods": {"on_each_member's_sign": {"agree": 2, "disagree": 1}, "on_each_pair's_order": {"agree": 3, "disagree": 0}}, "PBE0-D3(BJ) against ωB97M-V": {"on_each_member's_sign": {"agree": 3, "disagree": 0}, "on_each_pair's_order": {"agree": 3, "disagree": 0}, "mean_difference": -0.0633, "mean_absolute_difference_as_percent_of_the_mean_size": 11.7, "mean_absolute_difference_in_changes_between_members_as_percent_of_their_mean_size": 21.7}, "r²SCAN-D4 against ωB97M-V": {"on_each_member's_sign": {"agree": 3, "disagree": 0}, "on_each_pair's_order": {"agree": 3, "disagree": 0}, "mean_difference": -0.09, "mean_absolute_difference_as_percent_of_the_mean_size": 15.1, "mean_absolute_difference_in_changes_between_members_as_percent_of_their_mean_size": 13.0}, "B2GP-PLYP-D3(BJ) against ωB97M-V": {"on_each_member's_sign": {"agree": 2, "disagree": 1}, "on_each_pair's_order": {"agree": 3, "disagree": 0}, "mean_difference": 0.09, "mean_absolute_difference_as_percent_of_the_mean_size": 26.3, "mean_absolute_difference_in_changes_between_members_as_percent_of_their_mean_size": 32.6}}}, {"quantity": "the threshold at 0 K of dissociative ionisation, in eV", "methods_and_checks": ["A threshold is the least energy that an electron has to bring for the parts at rest, with no barrier or resonance calculated, and a negative one means that the step gives out energy. Single points in PySCF, in a triple-zeta basis with diffuse functions (quadruple zeta for CCSD(T)), on ωB97X-D3(BJ) structures, with a shared spin–orbit shift and, unless the value is vertical, zero-point energy. A member may never have been made. Each ion has the lowest form that any start reached. Other isomers weren't searched for, and may lie lower. The check that follows covers only the members that are marked as within it. On 16 measured thresholds of dissociative ionisation (of halomethanes, three hydrides and three carbonyls), ωB97M-V is off by a mean of 0.25 eV (2.1%), which passes the limit of 3% that was set beforehand, as do its trends."], "members": [{"member": "e⁻ + MnI(CO)4 → Mn(CO)4⁺ + I + 2 e⁻", "note": "The methods disagree on the spin of Mn(CO)4⁺: the triplet is lower in r²SCAN-D4 and B2GP-PLYP-D3(BJ), by up to 0.14 eV. The relaxed Mn(CO)4⁺ is taken as the quintet in every method. The methods disagree on the spin of Mn(CO)4⁺: the singlet is lower in r²SCAN-D4, by up to 0.07 eV. The relaxed Mn(CO)4⁺ is taken as the quintet in every method. Its own record has more doubts.", "ωB97M-V": 9.33, "PBE0-D3(BJ)": 9.79, "r²SCAN-D4": 10.7, "B2GP-PLYP-D3(BJ)": 10.77}, {"member": "e⁻ + FeI(CO)4 → Fe(CO)4⁺ + I + 2 e⁻", "note": "The methods disagree on the spin of Fe(CO)4⁺: the quartet is lower in ωB97M-V, by up to 0.05 eV. The relaxed Fe(CO)4⁺ is taken as the doublet in every method. ωB97M-V lies 0.37 eV outside the other functionals' range for this value, so the main value is unsure. In smaller compounds of transition metals where it did so, CCSD(T) usually lay towards the others.", "ωB97M-V": 9.13, "PBE0-D3(BJ)": 9.5, "r²SCAN-D4": 9.93, "B2GP-PLYP-D3(BJ)": 9.92}, {"member": "e⁻ + RuI(CO)4 → Ru(CO)4⁺ + I + 2 e⁻", "note": "ωB97M-V lies 0.39 eV outside the other functionals' range for this value, so the main value is unsure. In smaller compounds of transition metals where it did so, CCSD(T) usually lay towards the others.", "ωB97M-V": 9.08, "PBE0-D3(BJ)": 9.48, "r²SCAN-D4": 9.7, "B2GP-PLYP-D3(BJ)": 9.62}], "agreement": {"margin": 0.05, "all methods": {"on_each_member's_sign": {"agree": 3, "disagree": 0}, "on_each_pair's_order": {"agree": 2, "disagree": 0, "too_close_to_tell": 1}}, "PBE0-D3(BJ) against ωB97M-V": {"on_each_member's_sign": {"agree": 3, "disagree": 0}, "on_each_pair's_order": {"agree": 2, "disagree": 0, "too_close_to_tell": 1}, "mean_difference": 0.41, "mean_absolute_difference_as_percent_of_the_mean_size": 4.5, "mean_absolute_difference_in_changes_between_members_as_percent_of_their_mean_size": 36.0}, "r²SCAN-D4 against ωB97M-V": {"on_each_member's_sign": {"agree": 3, "disagree": 0}, "on_each_pair's_order": {"agree": 2, "disagree": 0, "too_close_to_tell": 1}, "mean_difference": 0.93, "mean_absolute_difference_as_percent_of_the_mean_size": 10.1, "mean_absolute_difference_in_changes_between_members_as_percent_of_their_mean_size": 300.0}, "B2GP-PLYP-D3(BJ) against ωB97M-V": {"on_each_member's_sign": {"agree": 3, "disagree": 0}, "on_each_pair's_order": {"agree": 2, "disagree": 0, "too_close_to_tell": 1}, "mean_difference": 0.923, "mean_absolute_difference_as_percent_of_the_mean_size": 10.1, "mean_absolute_difference_in_changes_between_members_as_percent_of_their_mean_size": 360.0}}}, {"quantity": "the threshold at 0 K of dissociative attachment, with the electron on what remains, in eV", "methods_and_checks": ["A threshold is the least energy that an electron has to bring for the parts at rest, with no barrier or resonance calculated, and a negative one means that the step gives out energy. Single points in PySCF, in a triple-zeta basis with diffuse functions (quadruple zeta for CCSD(T)), on ωB97X-D3(BJ) structures, with a shared spin–orbit shift and, unless the value is vertical, zero-point energy. A member may never have been made. Each ion has the lowest form that any start reached. Other isomers weren't searched for, and may lie lower. Thresholds of attachment aren't checked against measurements."], "members": [{"member": "e⁻ + MnI(CO)4 → Mn(CO)4⁻ + I", "note": "ωB97M-V lies 0.35 eV outside the other functionals' range for this value, so the main value is unsure. In smaller compounds of transition metals where it did so, CCSD(T) usually lay towards the others. The double hybrid lies 0.79 eV outside the other functionals' range for this value. Either side may be wrong, as where one determinant describes a species badly.", "ωB97M-V": 0.91, "PBE0-D3(BJ)": 0.57, "r²SCAN-D4": 0.28, "B2GP-PLYP-D3(BJ)": -0.52}, {"member": "e⁻ + FeI(CO)4 → Fe(CO)4⁻ + I", "note": "In the reference determinant of B2GP-PLYP-D3(BJ), Fe(CO)4⁻ is a mixture of spins (⟨S²⟩ is 1.73, against 0.75 for a pure doublet), which makes B2GP-PLYP-D3(BJ) less sure.", "ωB97M-V": 0.25, "PBE0-D3(BJ)": 0.03, "r²SCAN-D4": -0.4, "B2GP-PLYP-D3(BJ)": 0.28}, {"member": "e⁻ + RuI(CO)4 → Ru(CO)4⁻ + I", "ωB97M-V": 0.25, "PBE0-D3(BJ)": 0.08, "r²SCAN-D4": -0.14, "B2GP-PLYP-D3(BJ)": -0.13}], "agreement": {"margin": 0.05, "all methods": {"on_each_member's_sign": {"agree": 0, "disagree": 3}, "on_each_pair's_order": {"agree": 0, "disagree": 3}}, "PBE0-D3(BJ) against ωB97M-V": {"on_each_member's_sign": {"agree": 2, "disagree": 0, "too_close_to_tell": 1}, "on_each_pair's_order": {"agree": 2, "disagree": 0, "too_close_to_tell": 1}, "mean_difference": -0.243, "mean_absolute_difference_as_percent_of_the_mean_size": 51.8, "mean_absolute_difference_in_changes_between_members_as_percent_of_their_mean_size": 25.8}, "r²SCAN-D4 against ωB97M-V": {"on_each_member's_sign": {"agree": 1, "disagree": 2}, "on_each_pair's_order": {"agree": 2, "disagree": 0, "too_close_to_tell": 1}, "mean_difference": -0.557, "mean_absolute_difference_as_percent_of_the_mean_size": 118.4, "mean_absolute_difference_in_changes_between_members_as_percent_of_their_mean_size": 39.4}, "B2GP-PLYP-D3(BJ) against ωB97M-V": {"on_each_member's_sign": {"agree": 1, "disagree": 2}, "on_each_pair's_order": {"agree": 0, "disagree": 2, "too_close_to_tell": 1}, "mean_difference": -0.593, "mean_absolute_difference_as_percent_of_the_mean_size": 130.5, "mean_absolute_difference_in_changes_between_members_as_percent_of_their_mean_size": 221.2}}}]}